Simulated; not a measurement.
{"formula": "SrMg2Bi2", "space_group": "I4/mmm", "property": "spin–orbit splittings at the band edges", "method": {"name": "r²SCAN with spin–orbit coupling", "program": "dft", "known_error": "In our tests on 11 semiconductors with no atom heavier than tellurium, r²SCAN's split-off energies were typically 5% under the measured ones (in Carrier and Wei, arXiv:cond-mat/0403409), while its gaps are usually too narrow, and its spin splittings have had only one test against measurement (Sakano et al., arXiv:1205.3005)."}, "notes": ["The bands, and so the gap, were made self-consistent with spin–orbit coupling, with no atom moved.", "The crystal has an inversion, which with time reversal keeps every level twofold, so no band's spins are split.", "Coordinates of k are in the reciprocal axes of the conventional cell.", "The remaining notes are on the crystal's structure and ground state.", "The ground state's two gaps alone don't show whether spin–orbit coupling has inverted the bands.", "Without spin–orbit coupling, the gap in r²SCAN+rVV10 of a compound of Pb, Bi or Po can be far wider than the real one, as it is in PbTe and Bi₂Te₃.", "With spin–orbit coupling a gap in r²SCAN+rVV10 is usually too narrow, unless the bands are inverted, so it needn't be nearer the real one than the gap without."], "caution": "Some of these results are doubtful; see the notes after them.", "values": {"r²SCAN_gap_without_the_coupling_eV": 0.42, "r²SCAN_gap_with_the_coupling_eV": 0.16, "valence_top_at": "Γ", "conduction_bottom_at": "zone-boundary point k = (0.5, 0.5, 0)", "valence_spin_splitting_meV": 0, "valence_spin_splitting_coefficient_α_eV_Å": 0, "conduction_spin_splitting_meV": 0, "conduction_spin_splitting_coefficient_α_eV_Å": 0}, "structure": {"cell": {"a": 4.539, "c": 14.862}, "sites": [["Sr", "2a", 0, 0, 0], ["Mg", "4d", 0, 0.5, 0.25], ["Bi", "4e", 0, 0, 0.3759]], "relaxed_in": "r²SCAN+rVV10", "starting_structure": "a calculated one from the Open Quantum Materials Database"}, "ground_state": {"method": "r²SCAN+rVV10", "program": "dft", "energy_above_hull_meV_per_atom": 95, "magnetic_order": "none"}, "notes_on_the_results": {"notes": ["In so narrow a gap the coupling may have inverted the bands, which this calculation doesn't check.", "Without the coupling, neither edge is a threefold level that lies clear of the other bands, so no split-off energy is given.", "The remaining notes are on the crystal's structure and ground state.", "The crystal lies 95 meV per atom above another structure of this formula, one from the Materials Project in space group P-3m1."]}, "run_times": {"this_property": ["r²SCAN single point, 2 runs (5 atoms): 6 s (75 k-points) and 8 s (243 k-points) on 4 vCPUs (AMD EPYC).", "r²SCAN single point with band energies, 2 runs (5 atoms, 147 k-points): 8 s (bands at 26 k-points) and 9 s (bands at 89 k-points) on 4 vCPUs (AMD EPYC).", "r²SCAN+SOC single point with band energies (5 atoms, 100 k-points, with a search for the band edges over many further k-points): 8 s on 16 vCPUs (AMD EPYC).", "Together these used 4.2 vCPU-minutes."]}}